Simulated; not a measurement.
{"formula": "TaMn5Al4", "space_group": "P4/mmm", "property": "Bader charges", "method": {"name": "r²SCAN, with Bader's analysis of the density", "program": "our DFT code", "known_error": "In our tests on over 100 crystals, our DFT code's and VASP's mean charges of an element differed by 0.01 e in the median, and by about 0.3 e at most, in perchlorates, where our DFT code's match a calculation with all the electrons."}, "notes": ["Sites are numbered by element in the order of the structure's list, and are given only where an element's atoms differ by 0.05 e or more.", "A Bader charge is not an oxidation state: in a salt it's usually smaller, and in an alloy it also counts how the atoms share the space.", "Our own script averages the atoms' charges, and gives any maximum of the density on a bond between two like atoms of a non-metal or metalloid to those atoms.", "Electrons between the atoms, as in an electride, count as an atom's unless the density has a maximum there.", "The values leave out spin–orbit coupling.", "The remaining notes are on the crystal's structure and ground state.", "r²SCAN can give a metal moments that are too large, or that the real one lacks, and can choose the wrong order.", "r²SCAN's large moments on Mn made several metals' volumes over 5% too large in our tests."], "caution": "The crystal's structure or ground state is in some doubt; see the notes after the results.", "values": {"mean_charges_e": {"Ta": 0.18, "Mn": -0.37, "Al": 0.42}, "charges_of_unlike_sites_e": {"Mn1": -0.5, "Mn2": -0.17, "Mn3": -0.51, "Al1": 0.34, "Al2": 0.51}, "mean_basin_volumes_Å3": {"Ta": 17.6, "Mn": 15.3, "Al": 12.6}}, "structure": {"cell": {"a": 2.788, "c": 18.601}, "sites": [["Ta", "1a", 0, 0, 0], ["Mn", "1d", 0.5, 0.5, 0.5], ["Mn", "2h", 0.5, 0.5, 0.1106], ["Mn", "2h", 0.5, 0.5, 0.3079], ["Al", "2g", 0, 0, 0.2124], ["Al", "2g", 0, 0, 0.4038]], "relaxed_in": "r²SCAN", "starting_structure": "a calculated one from the Alexandria database"}, "ground_state": {"method": "r²SCAN", "program": "our DFT code", "energy_above_hull_meV_per_atom": 44, "magnetic_order": "antiferromagnetic"}, "notes_on_the_results": {"notes": ["The remaining notes are on the crystal's structure and ground state.", "The crystal's relaxation moved far from the starting structure."]}, "run_times": {"this_property": ["Our DFT code, r²SCAN single point with Bader charges (20 atoms, 324 k-points, spin-polarised): 40 s on 16 vCPUs (AMD EPYC)."]}}